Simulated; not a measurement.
{"material": "Pnma SrZrO₃(010) on Fm-3m Au(100)", "what": "A dielectric film's permittivity, and the inverse capacitance of its ideal interface, calculated in r²SCAN+rVV10", "check_against_measurements": "The interface capacitance from this method failed its check against measurements, so it is only an ideal, abrupt interface's and shouldn't be taken for a real device's. On six measured capacitors it did worse than guessing, being about 60 m²/F too low for two of amorphous Al₂O₃, for which sapphire stood in, and from 7 too low to 9 too high for the others. The permittivities were far better than guessing, but also missed the bars that were set beforehand: the static one through a few crystals with soft modes, and the electronic one narrowly.", "cell": {"method": "Both lattices are from r²SCAN+rVV10 in VASP, and the electrode is strained to fit the film. This is the pair's smallest fit, whose faces needn't be those that would grow. The learned potential PET-MAD, with D3's dispersion, relaxed 32 placings and chose the endings and how the two lie. r²SCAN+rVV10 in our DFT code then relaxed the stack to 0.01 eV/Å, within any symmetry that it nearly had, and with the electrode's last 3 Å held where that potential left it. The DFT runs have no spin. It wasn't searched for unstable modes, and nothing tests whether the two would react.", "film": {"bulk_lattice_lengths_A": [5.826, 8.203, 5.782], "atoms": 70, "thickness_between_outer_atoms_A": 26.7, "plane_at_the_interface_before_relaxing": "2 Zr and 2 O"}, "electrode": {"bulk_lattice_lengths_A": [4.112, 4.112, 4.112], "atoms": 20, "thickness_between_outer_atoms_A": 8.2, "plane_at_the_interface_before_relaxing": "4 Au", "strain_in_the_plane": "+0.2% and −0.6%"}, "shortest_distance_across": "2.34 Å, from the electrode's Au to the film's O"}, "definitions": "The permittivity is along the film's normal. For a film of thickness t, 1/C per area is t/(ε ε₀) plus this one interface's inverse capacitance, and a capacitor's other interface adds its own. t counts from where the film would begin if all its atoms had the density of its middle, and each Å by which that plane is moved into the film adds 11.29/ε m²/F. A negative value only means that the film acts thinner than t. The added oxide thickness is the same quantity in Å of SiO₂. The electrode's imperfect screening is included. A small part of that, the Fermi level's rise within its bands, was worked out from its levels outside the program. Here t counts from 1.20 Å above the electrode's highest atom. Our DFT code's own output counts t from the input's dielectric_boundary, midway between the two sides, and lacks that small part, so it prints another value.", "with_relaxed_ions": {"method": "r²SCAN+rVV10, on 5×5 k-points with 0.15 eV of Gaussian smearing. A charged sheet over the film draws in 3×10¹² electrons per cm², and the values come from a straight line through the potential's change in the film. The ions relax in its field, at 0 K, with the film free along its normal and in shear but clamped in its plane. Constant forces cancel those that the first relaxation left.", "program": "Our DFT code (PAW, 500 eV)", "known_error": "The permittivity was a median of 4% from measurements at room temperature, on 39 crystals, but four of the five measured above 30 came out 18 to 110% too high. The inverse capacitance failed its check, and in trials on about 40 stacks a thicker film, a tighter relaxation or an electrode's finer k-mesh moved it by up to 0.8 m²/F, but for one that then fell into another structure.", "warnings": ["Some of these results are doubtful; see the notes after them."], "errors_from_the_lines_bend_and_any_leak_alone": {"permittivity": 0.2, "inverse_capacitance_m2_per_F": 0.03}, "static_permittivity": 34.4, "inverse_interface_capacitance_m2_per_F": 0.0, "added_oxide_thickness_A": 0.0, "notes_on_the_results": {"warnings": ["So high a permittivity rests on a soft mode, and is very sensitive to the lattice and the temperature."]}}, "with_frozen_ions": {"method": "r²SCAN+rVV10, on 5×5 k-points with 0.15 eV of Gaussian smearing. A charged sheet over the film draws in 3×10¹² electrons per cm², and the values come from a straight line through the potential's change in the film. The ions are frozen.", "program": "Our DFT code (PAW, 500 eV)", "known_error": "The permittivity was 5% too high on average, against 36 measured crystals. This inverse capacitance wasn't compared with measurements. A k-mesh twice as fine moved it by up to 0.3 m²/F on ten electrodes. VASP repeated it within 0.5 on five of the six stacks that had a value in both codes.", "errors_from_the_lines_bend_and_any_leak_alone": {"permittivity": 0.006, "inverse_capacitance_m2_per_F": 0.06}, "electronic_permittivity": 4.25, "inverse_interface_capacitance_m2_per_F": -0.5, "added_oxide_thickness_A": -0.2}, "bulk_crystal": {"method": "The dielectric response of the film's bulk crystal in r²SCAN+rVV10, along the film's normal, at 0 K and in a fixed cell", "program": "our DFT code", "known_error": "Against measurements, the electronic value was 5% too high on average (41 crystals). The static one was a median of 5% off (43), but up to 60% too high where a mode is soft, and over three times too high in rutile.", "pressure_at_this_lattice_GPa": -0.5, "static_permittivity": 36.0, "electronic_permittivity": 4.25}, "structure": {"about": "As relaxed above. The first 70 atoms are the film's.", "cell_in_the_plane_A": [[5.782, 0.0], [0.0, 5.826]], "symbols": "Sr Sr O O O O Zr Zr O O Sr Sr O O O O Zr Zr O O Sr Sr O O O O Zr Zr O O Sr Sr O O O O Zr Zr O O Sr Sr O O O O Zr Zr O O Sr Sr O O O O Zr Zr O O Sr Sr O O O O Zr Zr O O Au Au Au Au Au Au Au Au Au Au Au Au Au Au Au Au Au Au Au Au", "positions_A": "3.01 0.22 43.07; 5.67 3.14 43.07; 3.27 2.73 43.22; 5.41 5.64 43.22; 1.16 1.74 41.47; 1.74 4.65 41.47; 0.02 0.01 41.22; 2.88 2.92 41.22; 4.62 4.07 40.93; 4.06 1.16 40.93; 2.92 5.63 39.11; 5.76 2.72 39.11; 2.48 3.00 39.13; 0.41 0.09 39.13; 4.12 1.23 37.40; 4.55 4.14 37.40; 2.89 2.90 37.09; 0.00 -0.02 37.09; 1.66 4.57 36.77; 1.23 1.66 36.77; 2.86 0.16 35.04; 0.04 3.08 35.04; 3.32 2.79 35.04; 5.35 5.70 35.04; 1.24 1.65 33.31; 1.66 4.56 33.31; 0.00 -0.02 32.99; 2.89 2.90 32.99; 4.55 4.14 32.67; 4.13 1.23 32.67; 2.93 5.63 30.94; 5.74 2.72 30.94; 2.46 3.01 30.94; 0.44 0.09 30.94; 4.13 1.23 29.23; 4.54 4.15 29.23; 2.89 2.90 28.90; 0.00 -0.01 28.90; 1.65 4.56 28.57; 1.24 1.65 28.57; 2.85 0.17 26.85; 0.04 3.08 26.85; 3.33 2.79 26.85; 5.34 5.70 26.85; 1.24 1.65 25.13; 1.65 4.56 25.13; 0.00 -0.01 24.81; 2.89 2.90 24.81; 4.54 4.15 24.48; 4.13 1.24 24.48; 2.93 5.63 22.75; 5.74 2.72 22.75; 2.46 3.01 22.76; 0.43 0.10 22.76; 4.13 1.24 21.02; 4.54 4.15 21.02; 2.88 2.89 20.73; 0.02 5.80 20.73; 1.67 4.58 20.42; 1.22 1.67 20.42; 2.89 0.08 18.62; 5.78 3.00 18.62; 3.28 2.85 18.67; 5.39 5.77 18.67; 1.40 1.50 17.07; 1.49 4.41 17.07; 0.02 0.01 16.68; 2.87 2.93 16.68; 4.39 4.32 16.53; 4.29 1.41 16.53; 4.34 1.46 6.00; 0.00 0.01 8.05; 4.34 1.46 10.08; 5.76 0.00 12.15; 4.33 1.45 14.19; 1.45 1.46 6.00; 2.89 0.01 8.05; 1.45 1.46 10.10; 2.91 0.00 12.13; 1.44 1.46 14.14; 4.34 4.38 6.00; 0.00 2.92 8.05; 4.34 4.37 10.08; 5.77 2.91 12.13; 4.34 4.36 14.19; 1.45 4.38 6.00; 2.89 2.92 8.05; 1.45 4.37 10.10; 2.91 2.91 12.15; 1.45 4.38 14.14"}, "run_times": ["structure search with the learned potential PET-MAD and D3 (90 atoms): 172 s on 16 vCPUs (AMD EPYC).", "r²SCAN+rVV10 relaxation of the stack in our DFT code (90 atoms): 309 s on 16 vCPUs (AMD EPYC).", "r²SCAN+rVV10 gating of the stack with frozen ions in our DFT code (90 atoms): 472 s on 16 vCPUs (AMD EPYC).", "r²SCAN+rVV10 gating of the stack with relaxed ions in our DFT code (90 atoms): 1,327 s on 32 vCPUs (AMD EPYC).", "r²SCAN+rVV10 dielectric response of the bulk crystal in our DFT code (20 atoms): 129 s on 16 vCPUs (AMD EPYC)."]}